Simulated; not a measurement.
{"formula": "Rb2FeNpO6", "space_group": "Fm-3m", "property": "relaxed structure and formation energy", "method": {"name": "r²SCAN+U (U = 2.5 eV on Fe)", "program": "dft", "known_error": "On oxides and halides with a U in our tests, it missed measured formation enthalpies by 0.03 eV per atom and volumes by 1% on average."}, "notes": ["A learned potential took the relaxation's first steps, and DFT finished it. No distortion of lower symmetry was looked for, except any that an order of spins or orbitals brings, so the crystal may be unstable against one.", "The values with spin–orbit coupling rest on a further run, with no atom moved and the spins started along c. All the others leave it out. With Pa to Cm we haven't tested the coupling's effect on the formation energy against measurement, and it can differ much between functionals and between programs.", "The hull is built from a list of measured and predicted phases of these elements, in the same method. Most of those were relaxed by a learned potential and then loosely by DFT, which in a few left the potential's cell as it was.", "The energies of the metals with a U, and of O₂, F₂ and Cl₂, each have a shift that is fitted to measured formation enthalpies.", "The formation energy is relative to bcc Rb, Fe's fitted energy, α-Np and O₂'s fitted energy.", "Our list of phases has no other structure of this formula, so none was compared.", "Neptunium has no stable isotope, so this crystal is radioactive.", "Its gap is called direct or indirect in the zone of the magnetic cell, which is twice as large as the crystal's primitive cell and folds its bands.", "In our tests on oxides, the gap in r²SCAN with a U missed measured ones by 0.5 eV on average, and was about as often too wide as too narrow.", "With spin–orbit coupling a gap in r²SCAN+U is usually too narrow, so it needn't be nearer the real one than the gap without.", "r²SCAN+U can choose the wrong magnetic order, or give one to a crystal that really has none."], "structure": {"cell": {"a": 8.215}, "sites": [["Rb", "8c", 0.25, 0.25, 0.25], ["Fe", "4a", 0, 0, 0], ["Np", "4b", 0.5, 0.5, 0.5], ["O", "24e", 0.2524, 0, 0]], "relaxed_in": "r²SCAN+U (U = 2.5 eV on Fe)", "before_relaxation": {"source": "a calculated one from the Alexandria database", "space_group": "Fm-3m", "cell": {"a": 8.303}, "sites": [["Rb", "8c", 0.25, 0.25, 0.25], ["Fe", "4a", 0, 0, 0], ["Np", "4b", 0.5, 0.5, 0.5], ["O", "24e", 0.2531, 0, 0]]}}, "values": {"formation_energy_eV_per_atom": -2.278, "energy_above_hull_meV_per_atom": 103, "band_gap_eV": 0.81, "gap_is_direct": true, "least_direct_gap_eV": 0.81, "density_g_per_cm3": 6.71, "volume_Å3_per_atom": 13.86, "magnetic_order": "antiferromagnetic", "kind_of_order_is_decided_in_this_method": true, "net_moment_μB_per_formula_unit": 0.0, "formation_energy_with_spin_orbit_eV_per_atom": -2.317, "band_gap_with_spin_orbit_eV": 0.62, "dimensions_of_bonding": 3, "is_polar": false, "nearest_neighbours_Å": {"Np–O": 2.03, "Fe–O": 2.07, "Rb–O": 2.9}, "neighbours": {"Rb": "12 O at 2.90 Å [RbO₁₂ cuboctahedron]", "Fe": "6 O at 2.07 Å [FeO₆ octahedron]", "Np": "6 O at 2.03 Å [NpO₆ octahedron]", "O": "1 Np at 2.03 Å, 1 Fe at 2.07 Å and 4 Rb at 2.90 Å"}, "shortest_distances_of_other_pairs_Å": {"Rb–Fe": 3.56, "Rb–Np": 3.56}, "lowest_mixture_of_other_formulas": [{"formula": "Rb2NpO4", "space_group": "I4/mmm", "share_of_atoms": 0.7, "formation_energy_eV_per_atom": -2.792, "structure_is_from": "the Materials Project"}, {"formula": "Fe2O3", "space_group": "R-3c", "share_of_atoms": 0.25, "formation_energy_eV_per_atom": -1.703, "structure_is_from": "the Materials Project"}, {"formula": "O2", "share_of_atoms": 0.05}], "energy_above_that_mixture_meV_per_atom": 103}, "notes_on_the_results": {"notes": ["Through its 6 O, Fe shares corners with 6 Np. Through its 6 O, Np shares corners with 6 Fe. That count leaves out Rb.", "Occupations of the d shells' natural orbitals, out of 1 for each spin, with U = 2.5 eV on Fe: Fe, majority 1.00 × 3, 0.98 × 2 and minority 0.25 × 2, 0.09 × 3."]}, "run_times": {"relaxation_and_ground_state": ["The learned potential PET-OMat, first guess at the structure, which DFT may not use (10 atoms): 9 s on 4 vCPUs (AMD EPYC).", "r²SCAN+U single point, 12 runs: from 7 s (10 atoms, 5×5×5 k-mesh, light settings) to 30 s (10 atoms, 4×4×4 k-mesh, spin-polarised) on 4 vCPUs (Intel Xeon), summing to 3.9 min.", "r²SCAN+U single point (20 atoms, 216 k-points, spin-polarised): 37 s on 16 vCPUs (Intel Xeon).", "r²SCAN+U relaxation (10 atoms, 5×5×5 k-mesh, spin-polarised, 5 steps): 28 s on 4 vCPUs (Intel Xeon).", "r²SCAN+U single point with band energies, 3 runs (20 atoms, spin-polarised): from 18 s (75 k-points, bands at 10 k-points) to 43 s (216 k-points, bands at 35 k-points) on 16 vCPUs (Intel Xeon), summing to 1.7 min.", "r²SCAN+U+SOC single point with band energies, 2 runs (20 atoms, 75 k-points): 2.0 min (bands at 10 k-points) and 3.2 min (with a search for the band edges over many further k-points) on 16 vCPUs.", "Together these used 2.3 vCPU-hours."]}}